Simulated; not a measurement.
{"formula": "Rb2Cu2TiS4", "space_group": "P4_2/mcm", "property": "relaxed structure and ground state", "method": {"name": "r²SCAN", "program": "ABINIT 10.8.3", "in_general": "The crystal is relaxed with density functional theory in ABINIT, a plane-wave PAW code, using r²SCAN, a meta-GGA functional, with spin. DFT starts from a learned potential's guess (PET-MAD or PET-OMat) where that lies near the starting structure, and from the starting structure too where the guess goes far. A few collinear magnetic orders are tried wherever a moment survives, and the relaxation keeps the starting symmetry unless such an order lowers it. All this is at 0 K, for perfectly ordered crystals, without zero-point energy, spin–orbit coupling, a Hubbard U or long-range dispersion forces. ABINIT's PAW files are the JTH set, which was made with PBE."}, "structure": {"cell": {"a": 5.604, "c": 13.337}, "sites": [["Rb", "4i", 0.2613, 0.2613, 0], ["Cu", "4e", 0, 0.5, 0.25], ["Ti", "2b", 0, 0, 0.25], ["S", "8o", 0.2385, 0.2385, 0.3452]], "relaxed_in": "r²SCAN", "starting_structure": "a measured one from the Crystallography Open Database", "before_relaxation": {"space_group": "P4_2/mcm", "cell": {"a": 5.605, "c": 13.154}, "sites": [["Rb", "4i", 0.2631, 0.2631, 0], ["Cu", "4e", 0, 0.5, 0.25], ["Ti", "2b", 0, 0, 0.25], ["S", "8o", 0.2368, 0.2368, 0.348]]}}, "values": {"volume_Å3_per_atom": 23.27, "density_g_per_cm3": 3.76, "formation_energy_eV_per_atom": -1.242, "band_gap_eV": 1.86, "least_direct_gap_eV": 2.12, "magnetic_order": "none"}, "measured": ["Measured at 153 K: a = 5.605 Å and c = 13.154 Å (Huang and Ibers, Inorganic Chemistry, 2001; COD 4319681). The relaxed volume is 1.4% larger. In the measured cell, the relaxed fractional coordinates put every atom within 0.04 Å of its measured place."], "notes_on_the_results": {"notes": ["Relaxed Rb₂Cu₂TiS₄: space group P4_2/mcm, 18 atoms in the primitive cell, 23.27 Å³ per atom, 3.76 g/cm³", "Neighbours: Rb has 8 S at 3.48 Å [RbS₈ cube]. Cu has 4 S at 2.35 Å and 2 Ti at 2.80 Å [CuS₄ tetrahedron, angles 103 to 115°]. Ti has 4 S at 2.28 Å and 4 Cu at 2.80 Å [TiS₄ tetrahedron]. S has 1 Ti at 2.28 Å, 2 Cu at 2.35 Å and 4 Rb at 3.48 Å. The shortest Rb–Rb distance is 3.78 Å, Rb–Cu 3.88 Å, Rb–Ti 3.93 Å and Cu–Cu 3.96 Å.", "Formation energy: −1.242 eV per atom, from bcc Rb (space group Im-3m), fcc Cu (space group Fm-3m), ω-Ti (space group P6/mmm, lower in r²SCAN than its usual form) and orthorhombic S₈ (space group Fddd).", "Magnetism: no moments survive from a start with parallel spins.", "Band gap (r²SCAN): 1.86 eV, indirect, from M to Γ. The least direct gap is 2.12 eV, at a point near k = (0.04, 0.04, 0). Here k is in the reciprocal axes of the conventional cell."]}, "run_times": {"this_calculation": ["ABINIT, r²SCAN single point, 2 runs (18 atoms): 5.6 min (64 k-points) and 10 min (16 k-points, spin-polarised, light settings) on 16 vCPUs (AMD EPYC).", "The learned potential PET-OMat, finite-difference Hessian to precondition DFT's relaxation (18 atoms): 8 s on 4 vCPUs (Intel Xeon).", "ABINIT, r²SCAN relaxation (18 atoms, 16 k-points, 3 steps): 6.7 min on 16 vCPUs (AMD EPYC).", "ABINIT, r²SCAN single point with band energies (18 atoms, 32 k-points, bands at 44 k-points): 8.7 min on 16 vCPUs (AMD EPYC).", "Together these used 8.3 vCPU-hours."]}}